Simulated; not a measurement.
{"formula": "SrLa2Sn2", "space_group": "P4/mbm", "property": "electric field gradients and quadrupole couplings", "method": {"name": "r²SCAN", "program": "dft", "known_error": "In our tests on 74 crystals, 83 quadrupole couplings of various elements lay typically 10% from the measured ones, and within 25% four times in five, though small ones can be far off."}, "notes": ["The gradients are for atoms at rest. Vzz is the tensor's principal value of largest size. A coupling is the size of eQVzz/h, for the isotope's tabulated quadrupole moment Q (Stone, IAEA, INDC(NDS)-0833, 2021).", "Spin–orbit coupling is left out, which can move the gradients at and beside Sn. In our tests it moved some heavy elements' by next to nothing, and Bi's in Bi₂Se₃ by over half."], "caution": "Some of these results are doubtful; see the notes after them.", "structure": {"cell": {"a": 9.061, "c": 4.215}, "sites": [["Sr", "2a", 0, 0, 0], ["La", "4h", 0.1327, 0.6327, 0.5], ["Sn", "4g", 0.333, 0.833, 0]], "relaxed_in": "r²SCAN", "starting_structure": "a calculated one from the Alexandria database"}, "values": {"sites": {"Sr": {"Vzz_1e21_V_per_m2": 14.0, "asymmetry": 0.0, "isotope": "87Sr", "quadrupole_coupling_size_MHz": 103, "highest_NQR_line_MHz": 17.2}, "La": {"Vzz_1e21_V_per_m2": -13.2, "asymmetry": 0.55, "Vzz_axis": "along c", "isotope": "139La", "quadrupole_coupling_size_MHz": 65.7, "highest_NQR_line_MHz": 13.6}, "Sn": {"Vzz_1e21_V_per_m2": 9.48, "asymmetry": 0.87}}}, "ground_state": {"method": "r²SCAN", "program": "dft", "energy_above_hull_meV_per_atom": 105, "magnetic_order": "none"}, "notes_on_the_results": {"notes": ["At Sr and Sn, a coarser mesh of k-points may change the gradient by up to a quarter, or by 0.04 × 10²¹ V/m² where it is small.", "Where the asymmetry is near 1, Vzz's sign and axis say little."]}, "run_times": {"this_property": ["r²SCAN single point with electric field gradients, 2 runs (10 atoms): 14 s (550 k-points) and 27 s (1,176 k-points) on 16 vCPUs (Intel Xeon)."]}}